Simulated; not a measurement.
{"material": "amorphous Hf₀.₅Ti₀.₅O₁.₂₂N₀.₅₂ on Si", "family": "amorphous insulators on silicon, germanium and other cubic channels", "design": {"channel": "Si", "host": "Hf", "guest": "Ti", "share": 0.5, "nitrogen": 0.3}, "what": "one periodic stack of amorphous Hf₀.₅Ti₀.₅O₁.₂₂N₀.₅₂ and Si(001), with two interfaces", "formula": "Hf21Ti21N26O61Si88", "method": "A stack is periodic, with two abrupt interfaces on Si(001), and has no native oxide, interlayer, hydrogen or fixed charge. The insulator has just enough extra anions to take the electrons of the faces' cut bonds. The insulator was melted and quenched between the faces by the learned potential PET-MAD, with every mass set to 25 u, under restraints that keep the channel whole, its back bonds free of anions, the anions apart and the film unpolarised. Then r²SCAN relaxed it for up to about eight steps at one k-point, with the channel's inner planes held, and lined up the two sides by the potentials at their atoms. The insulator's edges are medians over 6 cells of the glass alone, which PET-MAD quenched and r²SCAN relaxed. They are from PBE0 with 1/ε∞ of exact exchange, in one snapshot of PET-MAD's zero-point and 300 K vibrations. The channel's edges are HSE06's at r²SCAN's lattice, with the valence edge raised as spin–orbit coupling raises r²SCAN's. The code is our DFT code, but for the channel's lattice and spin–orbit shift and the glass's ε∞, which are VASP's.", "check_against_measurements": {"summary": "This method failed its check, against internal photoemission from one group on 12 channels and photoemission from seven groups on silicon. Between channels, a change in the insulator's conduction edge over the channel's valence edge was 0.68 eV off (root mean square), where 0.5 was allowed and predicting no change gives 0.70. A change of insulator was 0.69 eV off for electrons, against 0.64, and 0.87 for holes, against 0.92. Without silica, both were about twice as far off as predicting no change. Against internal photoemission, the conduction edges of insulators other than silica lay 0.5 eV too low on silicon, on average, and 0.5 eV too high on germanium. Barriers for holes were 0.7 eV too high on average, and Al₂O₃'s and HfO₂'s on silicon 0.9 to 2.3 eV too high. Nine of the alloy channels weren't compared, SiGe among them. The channel's gap, which the barrier for electrons subtracts, is unchecked, as are the density, the permittivity and the bonds.", "properties": {}}, "caveats": ["The potential feels no long-range field, and it sets where the ions near the interface end up, and so the interface's dipole. Melting eight pairs again in r²SCAN moved their mean barriers by up to 0.7 eV, and the standard errors leave that out.", "A stack has a gap if r²SCAN gives it over 0.3 eV at its one k-point. The others are averaged in, and the mean is unsound if they are the majority.", "By our own rule, a cell is partly crystallised if its cations' strongest Bragg peak is over half a perfect crystal's. Glassy ones have 0.15 to 0.4 of it, and some lie between.", "The hybrid's gaps of these glasses can miss those of real films by about 2 eV either way. Silica's is 9.9 eV against a measured 8.9 (Afanas'ev and Stesmans, 2000)."], "against_photoemission": "This very pair wasn't compared. In the check's Al₂Hf₂O₇ on Si, the insulator's conduction edge over the channel's valence edge is 0.76 eV below one group's measured value, and the barrier for holes is 1.77 eV above one group's measured value. In the check's HfO₂ on Si, the insulator's conduction edge over the channel's valence edge is 0.65 eV below the median of 3 series of measurements (whose values span 0.1 eV), and the barrier for holes is 1.12 eV above the median of 6 series of measurements (whose values span 0.6 eV). In the check's Hf₀.₇Si₀.₃O₂ on Si, the insulator's conduction edge over the channel's valence edge is 0.37 eV below the median of 2 series of measurements (whose values span 0.5 eV), and the barrier for holes is 1.20 eV above the median of 2 series of measurements (whose values span 0.6 eV). In the check's Hf₀.₉Si₀.₁O₂ on Si, the insulator's conduction edge over the channel's valence edge is 0.25 eV below one group's measured value, and the barrier for holes is 0.63 eV above one group's measured value. In the check's TiO₂ on Si, the barrier for holes is 1.13 eV above one group's measured value. Nitrogen moves the valence edge, and this design may miss by another amount.", "this_stack": {"electron_barrier_ev": 0.159, "hole_barrier_ev": 2.171, "r2scan_gap_at_one_k_point_ev": 0.506}, "mean_of_all_stacks": {"electron_barrier_ev": null, "hole_barrier_ev": null, "percent_with_a_gap": 40.0}, "partly_crystallised": false, "strongest_bragg_peak_of_the_cations": 0.494, "mean_atom_of_the_channel_faces": {"bonds_to_insulator_anions": 1.938, "bonds_to_insulator_cations": 0.062, "bonds_along_the_face": 0.0, "share_with_under_four_bonds": 0.062}, "largest_force_left_ev_angstrom": 0.095, "quench_ps": 13.8, "structure_from_learned_potential": {"lattice_angstrom": [[10.88, 0.0, 0.0], [0.0, 10.88, 0.0], [0.0, 0.0, 29.75]], "sites_fractional": [["Si", 0.9909, 0.9756, 0.4546], ["Si", 0.2593, 0.2791, 0.4575], ["Si", 0.0164, 0.5152, 0.4528], ["Si", 0.2163, 0.7052, 0.4671], ["Si", 0.5246, 0.0158, 0.4573], ["Si", 0.7397, 0.2191, 0.4642], ["Si", 0.4572, 0.4643, 0.4492], ["Si", 0.7683, 0.7847, 0.4599], ["Si", 0.1249, 0.3774, 0.4064], ["Si", 0.3691, 0.1229, 0.4172], ["Si", 0.1274, 0.8553, 0.4138], ["Si", 0.3705, 0.6322, 0.4145], ["Si", 0.6307, 0.3694, 0.4176], ["Si", 0.8808, 0.1252, 0.4128], ["Si", 0.6275, 0.8777, 0.4099], ["Si", 0.8725, 0.6344, 0.4137], ["Si", 0.999, 0.2489, 0.3648], ["Si", 0.2486, 0.9951, 0.3692], ["Si", 0.9979, 0.7483, 0.3651], ["Si", 0.2531, 0.5044, 0.3647], ["Si", 0.4976, 0.2476, 0.3689], ["Si", 0.7534, 0.0033, 0.3655], ["Si", 0.5001, 0.7501, 0.3668], ["Si", 0.7485, 0.501, 0.3691], ["Si", 0.125, 0.125, 0.32], ["Si", 0.375, 0.375, 0.32], ["Si", 0.125, 0.625, 0.32], ["Si", 0.375, 0.875, 0.32], ["Si", 0.625, 0.125, 0.32], ["Si", 0.875, 0.375, 0.32], ["Si", 0.625, 0.625, 0.32], ["Si", 0.875, 0.875, 0.32], ["Si", 0.0, 0.0, 0.2743], ["Si", 0.25, 0.25, 0.2743], ["Si", 0.0, 0.5, 0.2743], ["Si", 0.25, 0.75, 0.2743], ["Si", 0.5, 0.0, 0.2743], ["Si", 0.75, 0.25, 0.2743], ["Si", 0.5, 0.5, 0.2743], ["Si", 0.75, 0.75, 0.2743], ["Si", 0.125, 0.375, 0.2286], ["Si", 0.375, 0.125, 0.2286], ["Si", 0.125, 0.875, 0.2286], ["Si", 0.375, 0.625, 0.2286], ["Si", 0.625, 0.375, 0.2286], ["Si", 0.875, 0.125, 0.2286], ["Si", 0.625, 0.875, 0.2286], ["Si", 0.875, 0.625, 0.2286], ["Si", 0.0, 0.25, 0.1829], ["Si", 0.25, 0.0, 0.1829], ["Si", 0.0, 0.75, 0.1829], ["Si", 0.25, 0.5, 0.1829], ["Si", 0.5, 0.25, 0.1829], ["Si", 0.75, 0.0, 0.1829], ["Si", 0.5, 0.75, 0.1829], ["Si", 0.75, 0.5, 0.1829], ["Si", 0.125, 0.125, 0.1371], ["Si", 0.375, 0.375, 0.1371], ["Si", 0.125, 0.625, 0.1371], ["Si", 0.375, 0.875, 0.1371], ["Si", 0.625, 0.125, 0.1371], ["Si", 0.875, 0.375, 0.1371], ["Si", 0.625, 0.625, 0.1371], ["Si", 0.875, 0.875, 0.1371], ["Si", 0.0008, 0.9989, 0.0882], ["Si", 0.2509, 0.2433, 0.0915], ["Si", 0.9959, 0.5033, 0.0899], ["Si", 0.2441, 0.7525, 0.0919], ["Si", 0.5018, 0.9998, 0.0893], ["Si", 0.7468, 0.2492, 0.0898], ["Si", 0.5124, 0.494, 0.0924], ["Si", 0.7468, 0.7519, 0.0898], ["Si", 0.1197, 0.3647, 0.0483], ["Si", 0.3693, 0.117, 0.0432], ["Si", 0.1177, 0.8645, 0.0401], ["Si", 0.3874, 0.63, 0.0551], ["Si", 0.6276, 0.3725, 0.0401], ["Si", 0.8661, 0.1216, 0.0431], ["Si", 0.6238, 0.8737, 0.0413], ["Si", 0.8662, 0.6286, 0.0419], ["Si", 0.9668, 0.2698, 0.9996], ["Si", 0.2645, 0.9684, 0.996], ["Si", 0.971, 0.7616, 0.9896], ["Si", 0.277, 0.4877, 0.0165], ["Si", 0.4705, 0.2675, 0.9997], ["Si", 0.7673, 0.9766, 0.9936], ["Si", 0.4715, 0.7619, 0.0006], ["Si", 0.7675, 0.4864, 0.9922], ["N", 0.8947, 0.6157, 0.8427], ["O", 0.4964, 0.2183, 0.9483], ["Hf", 0.0288, 0.9251, 0.8182], ["O", 0.7487, 0.1183, 0.6479], ["Hf", 0.7466, 0.9331, 0.6426], ["Hf", 0.4888, 0.465, 0.8253], ["N", 0.0042, 0.6791, 0.9408], ["O", 0.3433, 0.3031, 0.7333], ["N", 0.011, 0.4585, 0.8942], ["O", 0.1279, 0.8375, 0.6835], ["Ti", 0.9612, 0.2435, 0.7937], ["Ti", 0.7553, 0.7089, 0.8348], ["N", 0.7065, 0.7607, 0.5129], ["Hf", 0.1012, 0.1107, 0.9062], ["Ti", 0.1459, 0.3809, 0.8622], ["O", 0.6865, 0.3952, 0.6838], ["Ti", 0.0325, 0.6381, 0.8769], ["Ti", 0.5949, 0.6378, 0.9053], ["O", 0.5513, 0.2715, 0.8201], ["Hf", 0.1994, 0.1495, 0.7303], ["O", 0.9894, 0.8074, 0.761], ["Ti", 0.7863, 0.6837, 0.5643], ["Ti", 0.2899, 0.7464, 0.5728], ["N", 0.7932, 0.9343, 0.721], ["N", 0.3636, 0.382, 0.9866], ["Ti", 0.788, 0.2548, 0.6818], ["O", 0.3668, 0.0899, 0.776], ["N", 0.1918, 0.0937, 0.592], ["O", 0.5828, 0.8857, 0.6772], ["Hf", 0.2225, 0.9656, 0.642], ["Hf", 0.1947, 0.4256, 0.5325], ["O", 0.959, 0.9919, 0.8834], ["O", 0.9188, 0.8689, 0.6484], ["Ti", 0.3422, 0.0151, 0.8349], ["N", 0.6879, 0.7723, 0.889], ["O", 0.0658, 0.0186, 0.4986], ["O", 0.6258, 0.1221, 0.4681], ["Hf", 0.818, 0.4346, 0.8828], ["O", 0.8722, 0.8736, 0.9768], ["O", 0.5161, 0.6854, 0.9565], ["N", 0.6871, 0.78, 0.6039], ["Hf", 0.4635, 0.9776, 0.7224], ["N", 0.1381, 0.8502, 0.5889], ["Ti", 0.0749, 0.0098, 0.5604], ["O", 0.234, 0.474, 0.9106], ["O", 0.6532, 0.685, 0.785], ["O", 0.7791, 0.3171, 0.6006], ["O", 0.0937, 0.7583, 0.8385], ["O", 0.2015, 0.589, 0.9873], ["O", 0.8767, 0.8864, 0.4703], ["O", 0.9345, 0.3198, 0.6652], ["O", 0.8459, 0.3699, 0.8166], ["O", 0.7207, 0.5299, 0.9405], ["O", 0.691, 0.0036, 0.5759], ["Ti", 0.2492, 0.4863, 0.6326], ["Ti", 0.867, 0.3841, 0.5404], ["Hf", 0.2353, 0.4393, 0.7643], ["O", 0.1677, 0.2651, 0.5008], ["O", 0.2469, 0.3499, 0.5917], ["O", 0.7169, 0.0255, 0.9448], ["Ti", 0.7651, 0.4104, 0.7616], ["O", 0.7564, 0.5157, 0.5588], ["Hf", 0.728, 0.0562, 0.7732], ["O", 0.6707, 0.5264, 0.8544], ["O", 0.371, 0.8654, 0.9848], ["O", 0.3149, 0.3839, 0.8244], ["N", 0.8108, 0.2439, 0.7451], ["O", 0.9451, 0.7199, 0.565], ["Hf", 0.0856, 0.2349, 0.6196], ["O", 0.0241, 0.3733, 0.5673], ["N", 0.8656, 0.5788, 0.6402], ["Ti", 0.6782, 0.805, 0.7345], ["N", 0.1016, 0.2897, 0.763], ["N", 0.8994, 0.4043, 0.9811], ["O", 0.3895, 0.5729, 0.7765], ["N", 0.7919, 0.2391, 0.5178], ["Hf", 0.5815, 0.2073, 0.8852], ["O", 0.2027, 0.0166, 0.95], ["Ti", 0.5327, 0.5088, 0.6965], ["O", 0.2769, 0.5768, 0.5722], ["Ti", 0.3491, 0.3558, 0.9235], ["O", 0.5817, 0.6667, 0.7044], ["N", 0.136, 0.5811, 0.7322], ["O", 0.0395, 0.2409, 0.8526], ["Ti", 0.6011, 0.8643, 0.5466], ["N", 0.3432, 0.8011, 0.6399], ["O", 0.1772, 0.0166, 0.8502], ["Hf", 0.5216, 0.7273, 0.6363], ["O", 0.3334, 0.0612, 0.6863], ["N", 0.5805, 0.1332, 0.7343], ["O", 0.2738, 0.7737, 0.5111], ["O", 0.7434, 0.2796, 0.899], ["O", 0.6921, 0.0691, 0.8457], ["N", 0.948, 0.1118, 0.5855], ["Ti", 0.7417, 0.4773, 0.6252], ["N", 0.355, 0.3918, 0.4818], ["Hf", 0.9995, 0.497, 0.6822], ["Ti", 0.7881, 0.1532, 0.5769], ["O", 0.2362, 0.2454, 0.8992], ["O", 0.0184, 0.201, 0.9552], ["O", 0.9163, 0.0741, 0.7918], ["O", 0.3752, 0.8563, 0.8332], ["O", 0.8327, 0.863, 0.8251], ["N", 0.3703, 0.5437, 0.6767], ["O", 0.3659, 0.8107, 0.7385], ["O", 0.4748, 0.6359, 0.8561], ["O", 0.4432, 0.0823, 0.8729], ["Hf", 0.7771, 0.9512, 0.886], ["N", 0.086, 0.0941, 0.6778], ["O", 0.9226, 0.4438, 0.4876], ["O", 0.1178, 0.5115, 0.8189], ["O", 0.5752, 0.4251, 0.7582], ["N", 0.5858, 0.9028, 0.7709], ["N", 0.133, 0.5784, 0.4847], ["Hf", 0.2565, 0.7011, 0.6959], ["O", 0.4696, 0.7661, 0.5689], ["O", 0.1515, 0.3765, 0.6668], ["N", 0.1274, 0.6133, 0.6424], ["O", 0.5791, 0.5444, 0.632], ["O", 0.4893, 0.3881, 0.8902], ["N", 0.881, 0.5232, 0.7411], ["Hf", 0.4618, 0.7417, 0.7945], ["Ti", 0.0235, 0.7448, 0.6195], ["Hf", 0.0609, 0.5021, 0.9584], ["O", 0.5058, 0.9474, 0.5056], ["Hf", 0.9931, 0.9429, 0.7109], ["O", 0.1243, 0.0017, 0.7615], ["Ti", 0.4809, 0.2364, 0.7641], ["Hf", 0.0052, 0.6283, 0.7784]]}, "structure_after_r2scan": {"lattice_angstrom": [[10.88, 0.0, 0.0], [0.0, 10.88, 0.0], [0.0, 0.0, 29.75]], "sites_fractional": [["Si", 0.9937, 0.9782, 0.4534], ["Si", 0.2599, 0.2801, 0.4571], ["Si", 0.0194, 0.5191, 0.4521], ["Si", 0.2197, 0.7082, 0.4656], ["Si", 0.5281, 0.0185, 0.4567], ["Si", 0.7423, 0.2204, 0.4637], ["Si", 0.4599, 0.4649, 0.4481], ["Si", 0.7725, 0.7895, 0.4596], ["Si", 0.1258, 0.3783, 0.4064], ["Si", 0.3702, 0.1235, 0.4177], ["Si", 0.1287, 0.8571, 0.4133], ["Si", 0.3736, 0.6339, 0.4142], ["Si", 0.6335, 0.3694, 0.417], ["Si", 0.8832, 0.1277, 0.4128], ["Si", 0.6293, 0.8794, 0.4098], ["Si", 0.8741, 0.6366, 0.4138], ["Si", 0.0003, 0.2505, 0.3645], ["Si", 0.25, 0.9961, 0.3687], ["Si", 0.9989, 0.7499, 0.3647], ["Si", 0.2541, 0.5048, 0.3646], ["Si", 0.4981, 0.2477, 0.3687], ["Si", 0.7555, 0.005, 0.3653], ["Si", 0.5017, 0.7517, 0.3664], ["Si", 0.7503, 0.5023, 0.3687], ["Si", 0.125, 0.125, 0.32], ["Si", 0.375, 0.375, 0.32], ["Si", 0.125, 0.625, 0.32], ["Si", 0.375, 0.875, 0.32], ["Si", 0.625, 0.125, 0.32], ["Si", 0.875, 0.375, 0.32], ["Si", 0.625, 0.625, 0.32], ["Si", 0.875, 0.875, 0.32], ["Si", 0.0, 0.0, 0.2743], ["Si", 0.25, 0.25, 0.2743], ["Si", 0.0, 0.5, 0.2743], ["Si", 0.25, 0.75, 0.2743], ["Si", 0.5, 0.0, 0.2743], ["Si", 0.75, 0.25, 0.2743], ["Si", 0.5, 0.5, 0.2743], ["Si", 0.75, 0.75, 0.2743], ["Si", 0.125, 0.375, 0.2286], ["Si", 0.375, 0.125, 0.2286], ["Si", 0.125, 0.875, 0.2286], ["Si", 0.375, 0.625, 0.2286], ["Si", 0.625, 0.375, 0.2286], ["Si", 0.875, 0.125, 0.2286], ["Si", 0.625, 0.875, 0.2286], ["Si", 0.875, 0.625, 0.2286], ["Si", 0.0, 0.25, 0.1829], ["Si", 0.25, 0.0, 0.1829], ["Si", 0.0, 0.75, 0.1829], ["Si", 0.25, 0.5, 0.1829], ["Si", 0.5, 0.25, 0.1829], ["Si", 0.75, 0.0, 0.1829], ["Si", 0.5, 0.75, 0.1829], ["Si", 0.75, 0.5, 0.1829], ["Si", 0.125, 0.125, 0.1371], ["Si", 0.375, 0.375, 0.1371], ["Si", 0.125, 0.625, 0.1371], ["Si", 0.375, 0.875, 0.1371], ["Si", 0.625, 0.125, 0.1371], ["Si", 0.875, 0.375, 0.1371], ["Si", 0.625, 0.625, 0.1371], ["Si", 0.875, 0.875, 0.1371], ["Si", 0.0007, 0.9987, 0.0884], ["Si", 0.251, 0.244, 0.0916], ["Si", 0.9955, 0.5033, 0.0904], ["Si", 0.244, 0.7527, 0.0921], ["Si", 0.5013, 0.0, 0.0897], ["Si", 0.7473, 0.2493, 0.0899], ["Si", 0.5123, 0.4942, 0.0927], ["Si", 0.7469, 0.7528, 0.0901], ["Si", 0.1189, 0.3663, 0.0485], ["Si", 0.3696, 0.1175, 0.0434], ["Si", 0.118, 0.8652, 0.0402], ["Si", 0.387, 0.6299, 0.0556], ["Si", 0.6283, 0.3738, 0.0403], ["Si", 0.8672, 0.1222, 0.0431], ["Si", 0.6233, 0.8743, 0.0416], ["Si", 0.8668, 0.6292, 0.0422], ["Si", 0.969, 0.271, 0.9999], ["Si", 0.2654, 0.9689, 0.9968], ["Si", 0.9702, 0.764, 0.9903], ["Si", 0.2755, 0.4891, 0.0168], ["Si", 0.4708, 0.2687, 0.0009], ["Si", 0.7665, 0.9779, 0.9941], ["Si", 0.4707, 0.7627, 0.0015], ["Si", 0.7692, 0.4874, 0.993], ["N", 0.8942, 0.6192, 0.8432], ["O", 0.4957, 0.2207, 0.9488], ["Hf", 0.0301, 0.9309, 0.8183], ["O", 0.7575, 0.1221, 0.6477], ["Hf", 0.7488, 0.9374, 0.6428], ["Hf", 0.4905, 0.4693, 0.8268], ["N", 0.0036, 0.6821, 0.9412], ["O", 0.3448, 0.3089, 0.7352], ["N", 0.0121, 0.4642, 0.8946], ["O", 0.1317, 0.845, 0.6829], ["Ti", 0.9632, 0.2479, 0.7942], ["Ti", 0.7551, 0.7123, 0.8357], ["N", 0.71, 0.7662, 0.5129], ["Hf", 0.1036, 0.1114, 0.907], ["Ti", 0.1467, 0.3835, 0.8638], ["O", 0.6923, 0.3984, 0.6829], ["Ti", 0.0311, 0.6441, 0.8782], ["Ti", 0.597, 0.6403, 0.9067], ["O", 0.5543, 0.2769, 0.8208], ["Hf", 0.2041, 0.1563, 0.7307], ["O", 0.993, 0.8145, 0.7606], ["Ti", 0.7896, 0.6897, 0.5641], ["Ti", 0.2942, 0.7551, 0.5708], ["N", 0.7961, 0.9379, 0.7213], ["N", 0.3631, 0.3822, 0.9876], ["Ti", 0.7957, 0.2598, 0.6813], ["O", 0.3692, 0.0932, 0.7759], ["N", 0.2008, 0.1038, 0.5911], ["O", 0.5856, 0.8896, 0.6779], ["Hf", 0.2278, 0.9752, 0.6417], ["Hf", 0.1992, 0.4313, 0.5309], ["O", 0.9607, 0.9943, 0.8835], ["O", 0.9217, 0.8759, 0.6481], ["Ti", 0.3427, 0.0198, 0.8347], ["N", 0.6897, 0.7751, 0.8904], ["O", 0.0714, 0.0233, 0.4968], ["O", 0.6292, 0.1234, 0.4694], ["Hf", 0.8192, 0.4384, 0.8837], ["O", 0.8711, 0.8752, 0.9767], ["O", 0.5161, 0.6861, 0.9573], ["N", 0.6903, 0.7837, 0.6042], ["Hf", 0.4652, 0.9832, 0.7234], ["N", 0.1426, 0.8601, 0.5885], ["Ti", 0.0847, 0.019, 0.5584], ["O", 0.2322, 0.4708, 0.9132], ["O", 0.6544, 0.6877, 0.7856], ["O", 0.787, 0.3201, 0.6001], ["O", 0.0916, 0.7613, 0.8375], ["O", 0.2028, 0.5912, 0.9868], ["O", 0.8796, 0.8913, 0.4709], ["O", 0.9408, 0.3261, 0.6655], ["O", 0.8474, 0.3743, 0.817], ["O", 0.7232, 0.5325, 0.9411], ["O", 0.6969, 0.0081, 0.5758], ["Ti", 0.2545, 0.4955, 0.6313], ["Ti", 0.8722, 0.3889, 0.5399], ["Hf", 0.2369, 0.4467, 0.7664], ["O", 0.1687, 0.2698, 0.5008], ["O", 0.253, 0.3595, 0.5907], ["O", 0.716, 0.0278, 0.9451], ["Ti", 0.7697, 0.4154, 0.762], ["O", 0.7614, 0.5212, 0.5586], ["Hf", 0.7297, 0.0589, 0.7746], ["O", 0.6712, 0.5306, 0.8557], ["O", 0.3718, 0.8663, 0.9847], ["O", 0.3157, 0.3898, 0.8263], ["N", 0.8152, 0.2497, 0.745], ["O", 0.9492, 0.7247, 0.5657], ["Hf", 0.0935, 0.2434, 0.6181], ["O", 0.0291, 0.3795, 0.567], ["N", 0.8702, 0.5809, 0.641], ["Ti", 0.6812, 0.8105, 0.7347], ["N", 0.1024, 0.2956, 0.7632], ["N", 0.8994, 0.4039, 0.9809], ["O", 0.3915, 0.5765, 0.7778], ["N", 0.7961, 0.2431, 0.5174], ["Hf", 0.5822, 0.2099, 0.8863], ["O", 0.204, 0.0165, 0.9502], ["Ti", 0.5394, 0.5138, 0.695], ["O", 0.2804, 0.5866, 0.5713], ["Ti", 0.3503, 0.3545, 0.9248], ["O", 0.591, 0.6693, 0.704], ["N", 0.1402, 0.5881, 0.7327], ["O", 0.0399, 0.2462, 0.8532], ["Ti", 0.6051, 0.8706, 0.5464], ["N", 0.3479, 0.8106, 0.6405], ["O", 0.1776, 0.021, 0.8497], ["Hf", 0.5235, 0.7326, 0.6363], ["O", 0.3399, 0.0684, 0.686], ["N", 0.5835, 0.1371, 0.7352], ["O", 0.2762, 0.779, 0.5098], ["O", 0.7444, 0.2826, 0.8984], ["O", 0.6923, 0.0704, 0.8465], ["N", 0.9576, 0.1179, 0.5842], ["Ti", 0.7475, 0.481, 0.6245], ["N", 0.3557, 0.3942, 0.4802], ["Hf", 0.005, 0.5033, 0.6824], ["Ti", 0.7949, 0.157, 0.5762], ["O", 0.2378, 0.2454, 0.8987], ["O", 0.0221, 0.2052, 0.955], ["O", 0.9171, 0.0781, 0.7923], ["O", 0.3756, 0.8613, 0.833], ["O", 0.832, 0.8656, 0.8253], ["N", 0.3775, 0.554, 0.6749], ["O", 0.3699, 0.8146, 0.7393], ["O", 0.476, 0.6395, 0.8571], ["O", 0.4444, 0.0862, 0.8727], ["Hf", 0.7789, 0.9537, 0.887], ["N", 0.0933, 0.1005, 0.6773], ["O", 0.9263, 0.448, 0.4872], ["O", 0.1197, 0.515, 0.8191], ["O", 0.5784, 0.4276, 0.7574], ["N", 0.5896, 0.906, 0.7716], ["N", 0.1352, 0.5833, 0.4841], ["Hf", 0.2598, 0.7097, 0.696], ["O", 0.4727, 0.773, 0.5691], ["O", 0.1576, 0.386, 0.6657], ["N", 0.1321, 0.6217, 0.6422], ["O", 0.5849, 0.5486, 0.6315], ["O", 0.4897, 0.3896, 0.8909], ["N", 0.8858, 0.528, 0.7417], ["Hf", 0.4645, 0.7451, 0.796], ["Ti", 0.0295, 0.7545, 0.619], ["Hf", 0.0613, 0.5049, 0.9592], ["O", 0.508, 0.9489, 0.5049], ["Hf", 0.9975, 0.9496, 0.7108], ["O", 0.1263, 0.0098, 0.7613], ["Ti", 0.4867, 0.2441, 0.7644], ["Hf", 0.0108, 0.6362, 0.7795]]}, "definitions": "The barrier for holes is the channel's valence edge less the insulator's, and that for electrons is the insulator's conduction edge less the channel's. By our own rule, the glass's valence edge passes over one filled level for every 20 anions, which in oxides usually puts it 0.2 to 0.7 eV under the highest, and with nitrogen can put it further. Its conduction edge passes over up to as many empty levels that are spread over fewer than ten atoms.", "notes_on_the_results": {"why_null": "Most of this design's stacks have no gap, so charge can cross their interfaces and pin the line-up. The mean barriers are left null, as are those of each stack with no gap."}, "run_times": ["r²SCAN and HSE06 on the channel's crystal in our DFT code (8 atoms): 26 s on 16 vCPUs (Intel Xeon).", "melt, quench and vibrations of the glass with PET-MAD, 6 runs (104 atoms): 1,940 to 2,462 s each on 4 vCPUs (AMD EPYC).", "r²SCAN relaxation of the glass in our DFT code, 6 runs (104 atoms): 212 to 543 s each on 16 vCPUs (AMD EPYC, Intel Xeon).", "levels of the glass in our DFT code, once with HSE06 and twice with dielectric-dependent PBE0, 6 runs (104 atoms): 396 to 839 s each on 16 vCPUs (AMD EPYC, Intel Xeon).", "melt and quench of the insulator on the channel with PET-MAD, 10 runs (217 atoms): 717 to 1,630 s each on 16 vCPUs (AMD EPYC, Intel Xeon).", "r²SCAN relaxation of the stack in our DFT code, 10 runs (217 atoms): 202 to 380 s each on 16 vCPUs (Intel Xeon)."]}